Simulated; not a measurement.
{"formula": "NiIn2Te4", "space_group": "P1", "property": "magnetic moments under pressure", "method": {"name": "r²SCAN+rVV10, from cells of slightly less and more volume with the shape and atoms relaxed, at 0 K", "program": "dft", "known_error": "In our tests of r²SCAN on three strongly magnetic metals, the net moment's fall with pressure was within 12% of the measured one in two of them, but three times too small in YFe₂, and in 29 crystals whose d ln m/d ln V was 1 or more, another meta-GGA found no magnetic order in half, and typically differed by a factor of two in the rest."}, "notes": ["The values leave out spin–orbit coupling.", "The remaining notes are on the crystal's structure and ground state.", "r²SCAN+rVV10 can give a metal moments that are too large, or that the real one lacks, and can choose the wrong order."], "caution": "The crystal's structure or ground state is in some doubt; see the notes after the results.", "structure": {"cell": {"a": 5.948, "b": 6.122, "c": 7.395, "alpha": 67.36, "beta": 66.56, "gamma": 89.94}, "sites": [["Ni", "1a", 0, 0, 0], ["In", "1a", 0.4732, 0.4888, 0.0056], ["In", "1a", 0.7106, 0.2287, 0.5086], ["Te", "1a", 0.0833, 0.6431, 0.2722], ["Te", "1a", 0.2992, 0.3964, 0.7336], ["Te", "1a", 0.5854, 0.0611, 0.2512], ["Te", "1a", 0.8923, 0.8633, 0.7545]], "relaxed_in": "r²SCAN+rVV10", "starting_structure": "a guess, made by putting other elements into another crystal's structure, and relaxing or resizing it with learned potentials"}, "values": {"log_moment_slope_with_log_volume": 0.63, "hydrostatic_bulk_modulus_GPa": 31.0}, "ground_state": {"method": "r²SCAN+rVV10", "program": "dft", "energy_above_hull_meV_per_atom": 70, "magnetic_order": "antiferromagnetic", "kind_of_order_is_decided_in_this_method": false}, "notes_on_the_results": {"notes": ["With 2% less and more volume (steps of 0.02 in ln V), and the shape and atoms relaxed, in the same magnetic order, the pressure changes by +0.65 and −0.59 GPa, which is a bulk modulus of 31.0 GPa. Each 1% of volume changes a by 0.31%, b by 0.29% and c by 0.37%, and the angles too.", "The integral of the spin density's size, which is 0.26 μB per atom, changes by −1.33% when squeezed and by +1.20% when stretched, so d ln m/d ln V is 0.63.", "The remaining notes are on the crystal's structure and ground state.", "The crystal's relaxation began in space group I-4 with 7 atoms in the primitive cell, and didn't keep that symmetry.", "The magnetic order is undecided, since the states that were compared may fill their orbitals differently.", "The ground state's bands, in r²SCAN+rVV10, touch or overlap only slightly, and that functional can close a real gap."]}, "run_times": {"this_property": ["r²SCAN+rVV10 relaxation in a fixed cell, 9 runs (14 atoms, 196 k-points, spin-polarised): from 99 s (1 step) to 4.5 min (5 steps) on 16 vCPUs (AMD EPYC), summing to 28 min."]}}